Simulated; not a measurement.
{"formula": "Sr2Ca2In2N", "space_group": "I4_1/amd", "property": "plasma frequency and Fermi velocity", "method": {"name": "r²SCAN", "program": "The DFT code and BoltzTraP2 26.3.1", "known_error": "In our tests on 28 metals, its plasma frequencies missed the measured ones by 13% in the median and were mostly too high, most of all in the magnets Fe and FeSn, at 1.7 and 2.6 times the measured."}, "notes": ["BoltzTraP2 interpolated the bands from 1003 irreducible k-points. The sums over the Fermi surface are at 300 K, without spin–orbit coupling. The plasma frequency is Drude's, unscreened. All electrons are taken to have one mean free path λ, which isn't calculated. Correlations that make electrons heavier are left out."], "structure": {"origin_choice": 2, "cell": {"a": 4.977, "c": 31.028}, "sites": [["Sr", "8e", 0, 0.25, 0.7938], ["Ca", "8e", 0, 0.25, 0.1227], ["In", "8e", 0, 0.25, 0.2851], ["N", "4a", 0, 0.75, 0.125]], "relaxed_in": "r²SCAN", "starting_structure": "a calculated one from the Open Quantum Materials Database"}, "values": {"plasma_frequency_eV": 2.42, "rms_fermi_velocity_1e5_m_per_s": 3.76, "resistivity_times_mean_free_path_1e-16_ohm_m2": 34.6, "lowest_plasma_frequency_eV": 0.51, "highest_plasma_frequency_eV": 2.94, "resistivity_times_mean_free_path_along_best_axis_1e-16_ohm_m2": 23.4, "resistivity_times_mean_free_path_along_worst_axis_1e-16_ohm_m2": 774}, "ground_state": {"method": "r²SCAN", "program": "dft", "energy_above_hull_meV_per_atom": 25, "magnetic_order": "none"}, "notes_on_the_results": {"notes": ["The plasma frequency is 2.94 eV in the ab plane and 0.51 along c, with a root mean square of 2.42. On their own k-mesh, these sums have 0.43 states per eV and atom at the Fermi level.", "The resistivity times λ is 23.4 × 10⁻¹⁶ Ω m² in the ab plane and 774 along c, with a harmonic mean of 34.6."]}, "run_times": {"this_property": ["r²SCAN single point with band energies, 9 runs (14 atoms, 128 k-points): from 8 s (bands at 30 k-points) to 95 s (bands at 1,003 k-points) on 16 vCPUs (Intel Xeon), summing to 6.3 min.", "BoltzTraP2, band interpolation and Boltzmann transport, 5 runs (14 atoms, 8 bands): from 2 s (30 irreducible k-points) to 10 s (1,003 irreducible k-points) on 4 vCPUs (AMD EPYC), summing to 21 s.", "Together these used 1.7 vCPU-hours."]}}